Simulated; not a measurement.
{"formula": "Ag2PbPdBr8", "space_group": "P2/m", "property": "relaxed structure and formation energy", "method": {"name": "r²SCAN+rVV10", "program": "dft"}, "notes": ["A learned potential took the relaxation's first steps, and DFT finished it. No distortion of lower symmetry was looked for, except any that an order of spins or orbitals brings, so the crystal may be unstable against one.", "The values with spin–orbit coupling rest on a further run, with no atom moved. All the others leave it out. In our tests on four compounds of Pb, formation energies lay 0.12 eV per atom below measured enthalpies on average without the coupling, and 0.03 below with it.", "The hull is built from a list of measured and predicted phases of these elements, in the same method. Most of those were relaxed by a learned potential and then loosely by DFT, which in a few left the potential's cell as it was.", "In our tests the cohesive energies of 22 transition metals missed by 0.4 eV per atom on average, and a compound carries its elements' errors in proportion.", "Without spin–orbit coupling, which lowers free atoms of Tl, Pb, Bi and Po, the cohesive energy is too high.", "A label such as Br1 counts that element's sites, in the structure's order.", "Our list of phases has no other structure of this formula, so none was compared."], "caution": "Some of these results are doubtful; see the notes after them.", "values": {"formation_energy_eV_per_atom": -0.492, "energy_above_hull_meV_per_atom": 55, "cohesive_energy_eV_per_atom": 2.64, "band_gap_eV": 0.0, "states_at_fermi_level_per_eV_per_atom": null, "unenhanced_sommerfeld_coefficient_mJ_per_K2_per_mol_of_atoms": null, "density_g_per_cm3": 5.69, "volume_Å3_per_atom": 28.44, "magnetic_order": "none", "formation_energy_with_spin_orbit_eV_per_atom": -0.467, "band_gap_with_spin_orbit_eV": 0.0, "states_at_fermi_level_with_spin_orbit_per_eV_per_atom": null, "dimensions_of_bonding": 3, "is_polar": false, "nearest_neighbours_Å": {"Pd–Br": 2.52, "Ag–Br": 2.77, "Pb–Br": 2.92}, "neighbours": {"Ag": "6 Br (2 at 2.77, 2 at 2.78 and 2 at 2.80 Å) [AgBr₆ octahedron, angles 75 to 96°]", "Pb": "6 Br (2 at 2.92 and 4 at 3.01 Å) [PbBr₆ octahedron, angles 75 to 105°]", "Pd": "6 Br (4 at 2.52 and 2 at 2.59 Å) [PdBr₆ octahedron, angles 87 to 93°]", "Br1": "2 Ag at 2.77 Å and 1 Pb at 2.92 Å", "Br2": "1 Pd at 2.59 Å and 2 Ag at 2.78 Å", "Br3": "1 Pd at 2.52 Å, 1 Ag at 2.80 Å and 1 Pb at 3.01 Å"}, "shortest_distances_of_other_pairs_Å": {"Ag–Ag": 3.86}, "lowest_mixture_of_other_formulas": [{"formula": "Ag2PdBr6", "space_group": "R-3", "share_of_atoms": 0.75, "formation_energy_eV_per_atom": -0.377, "structure_is_from": "our own calculations"}, {"formula": "PbBr2", "space_group": "Pnma", "share_of_atoms": 0.25, "formation_energy_eV_per_atom": -1.055, "structure_is_from": "the Materials Project"}], "energy_above_that_mixture_meV_per_atom": 55}, "structure": {"cell": {"a": 6.287, "b": 8.247, "c": 6.582, "beta": 90.31}, "sites": [["Ag", "2i", 0, 0.2661, 0], ["Pb", "1g", 0.5, 0, 0.5], ["Pd", "1h", 0.5, 0.5, 0.5], ["Br", "2m", 0.2253, 0, 0.1415], ["Br", "2n", 0.2546, 0.5, 0.1827], ["Br", "4o", 0.2649, 0.2903, 0.6617]], "relaxed_in": "r²SCAN+rVV10", "before_relaxation": {"source": "a calculated one from the Alexandria database", "space_group": "P2/m", "cell": {"a": 6.753, "b": 8.154, "c": 7.083, "beta": 95.87}, "sites": [["Ag", "2i", 0, 0.2613, 0], ["Pb", "1g", 0.5, 0, 0.5], ["Pd", "1h", 0.5, 0.5, 0.5], ["Br", "2m", 0.2182, 0, 0.1407], ["Br", "2n", 0.215, 0.5, 0.1783], ["Br", "4o", 0.2951, 0.2915, 0.6542]]}}, "notes_on_the_results": {"notes": ["Through its 6 Br, Ag shares edges with 2 Ag, and corners with 4 Pb and 4 Pd. Through its 6 Br, Pb shares edges with 2 Pd, and corners with 8 Ag. Through its 6 Br, Pd shares edges with 2 Pb, and corners with 8 Ag.", "The crystal's strongest bonds, judged by their lengths, formed layers before its relaxation, and now form a three-dimensional network. A bond that joins them, Ag–Br, has shortened from 3.32 to 2.80 Å.", "The formation energy is relative to fcc Ag, fcc Pb, fcc Pd (ferromagnetic in r²SCAN+rVV10, unlike the real metal; the moments lower that metal by about 10 meV per Pd atom) and solid Br₂.", "No lower state came from starting with parallel or opposed spins. The first, coarse run had moments, which died in the relaxation.", "In our runs, under 1% of the halogen-rich crystals that began from a measured structure were metals without moments. So the real crystal may distort, split its valences or take moments, and have a gap, though HSE06 seldom opened one in such a metal's own structure.", "No value is given for the states at the Fermi level or the Sommerfeld coefficient, since the states vary too steeply with energy there for an average to describe them."], "on_the_method": {"known_error": "On compounds with a large volume per atom in our tests, it missed measured formation enthalpies by 0.06 eV per atom and volumes by 1.7% on average. Its competing phases and elements may have used any of our builds. Put on one zero, their energies agreed within 0.13 meV per atom in nine of ten, but about one magnetic run in fifty ended in another state."}}, "run_times": {"relaxation_and_ground_state": ["The learned potential PET-MAD, first guess at the structure, which DFT may not use (12 atoms): 15 s on 4 vCPUs (AMD EPYC).", "r²SCAN+rVV10 single point, 6 runs (12 atoms): from 13 s (72 k-points, light settings) to 26 s (36 k-points, spin-polarised) on 4 vCPUs (Intel Xeon), summing to 1.8 min.", "r²SCAN+rVV10 single point, 13 runs: from 4 s (12 atoms, 60 k-points, spin-polarised, light settings) to 43 s (24 atoms, 36 k-points, spin-polarised, light settings) on 16 vCPUs, summing to 4.3 min.", "r²SCAN+rVV10 relaxation, 2 runs (12 atoms, 108 k-points, spin-polarised, 8 steps): 16 to 18 s each on 16 vCPUs (AMD EPYC).", "r²SCAN+rVV10 single point with band energies (12 atoms, 144 k-points, bands at 220 k-points): 8 s on 16 vCPUs (AMD EPYC).", "r²SCAN+rVV10 single point with density of states (12 atoms, 60 k-points, 480-point k-mesh for the density of states): 28 s on 16 vCPUs (Intel Xeon).", "r²SCAN+rVV10+SOC single point with density of states (12 atoms, 60 k-points, 480-point k-mesh for the density of states): 23 s on 16 vCPUs (AMD EPYC).", "Together these used 1.7 vCPU-hours."]}}